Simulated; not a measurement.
{"formula": "SrCu3Ga", "space_group": "Imma", "property": "relaxed structure and formation energy", "method": {"name": "r²SCAN", "program": "dft", "known_error": "On alloys and other crystals with few anions or none in our tests, it missed measured formation enthalpies by 0.05 eV per atom and volumes by 1.5% on average. Its competing phases and elements may have used any of our builds. Put on one zero, their energies agreed within 0.13 meV per atom in nine of ten, but about one magnetic run in fifty ended in another state."}, "notes": ["A learned potential took the relaxation's first steps, and DFT finished it. No distortion of lower symmetry was looked for, except any that an order of spins or orbitals brings, so the crystal may be unstable against one.", "The hull is built from a list of measured and predicted phases of these elements, in the same method. Most of those were relaxed by a learned potential and then loosely by DFT, which in a few left the potential's cell as it was.", "In our tests the cohesive energies of 22 transition metals missed by 0.4 eV per atom on average, and a compound carries its elements' errors in proportion.", "The states at the Fermi level are averaged over about 0.1 eV.", "A label such as Cu1 counts that element's sites, in the structure's order.", "The formation energy is relative to fcc Sr (ferromagnetic in r²SCAN, unlike the real metal; the moments lower that metal by about 8 meV per Sr atom), fcc Cu and α-Ga.", "Our list of phases has no other structure of this formula, so none was compared."], "values": {"formation_energy_eV_per_atom": -0.155, "energy_above_hull_meV_per_atom": 68, "cohesive_energy_eV_per_atom": 3.42, "band_gap_eV": 0.0, "states_at_fermi_level_per_eV_per_atom": 0.42, "unenhanced_sommerfeld_coefficient_mJ_per_K2_per_mol_of_atoms": 0.99, "density_g_per_cm3": 6.11, "volume_Å3_per_atom": 18.93, "magnetic_order": "none", "dimensions_of_bonding": 3, "is_polar": false, "nearest_neighbours_Å": {"Cu–Ga": 2.43, "Cu–Cu": 2.44, "Sr–Cu": 3.13}, "neighbours": {"Sr": "11 Cu at 3.13 to 3.41 Å, 4 Ga at 3.47 Å and 2 Sr at 4.04 Å", "Cu1": "6 Cu (4 at 2.44 and 2 at 3.01 Å), 2 Ga at 2.58 Å and 3 Sr (2 at 3.13 and 1 at 3.26 Å)", "Cu2": "2 Ga at 2.43 Å, 4 Cu (2 at 2.44 and 2 at 2.60 Å) and 4 Sr (2 at 3.28 and 2 at 3.41 Å)", "Ga": "6 Cu (4 at 2.43 and 2 at 2.58 Å) and 4 Sr at 3.47 Å"}, "lowest_mixture_of_other_formulas": [{"formula": "SrCu2Ga", "space_group": "R-3m", "share_of_atoms": 0.622, "formation_energy_eV_per_atom": -0.279, "structure_is_from": "the Materials Project"}, {"formula": "SrCu13", "space_group": "Fm-3c", "share_of_atoms": 0.311, "formation_energy_eV_per_atom": -0.031, "structure_is_by_analogy": true}, {"formula": "SrGa2", "space_group": "P6/mmm", "share_of_atoms": 0.067, "formation_energy_eV_per_atom": -0.602, "structure_is_from": "the Materials Project"}], "energy_above_that_mixture_meV_per_atom": 68}, "structure": {"cell": {"a": 5.2, "b": 8.992, "c": 8.097}, "sites": [["Sr", "4e", 0, 0.25, 0.4409], ["Cu", "4e", 0, 0.25, 0.8438], ["Cu", "8g", 0.25, 0.5367, 0.25], ["Ga", "4a", 0, 0, 0]], "relaxed_in": "r²SCAN", "before_relaxation": {"source": "a calculated one from the Alexandria database", "space_group": "Imma", "cell": {"a": 5.302, "b": 9.008, "c": 8.207}, "sites": [["Sr", "4e", 0, 0.25, 0.4446], ["Cu", "4e", 0, 0.25, 0.8433], ["Cu", "8g", 0.25, 0.5342, 0.25], ["Ga", "4a", 0, 0, 0]]}}, "notes_on_the_results": {"notes": ["No lower state came from starting with parallel spins."]}, "run_times": {"relaxation_and_ground_state": ["The learned potential PET-MAD, first guess at the structure, which DFT may not use (10 atoms): 10 s on 4 vCPUs (AMD EPYC).", "r²SCAN single point, 5 runs (10 atoms): from 11 s (192 k-points, light settings) to 34 s (192 k-points, spin-polarised, light settings) on 4 vCPUs (Intel Xeon), summing to 1.8 min.", "r²SCAN relaxation, 2 runs (10 atoms, 6 steps): 15 s (256 k-points) and 35 s (500 k-points) on 16 vCPUs (Intel Xeon).", "r²SCAN single point with band energies (10 atoms, 256 k-points, bands at 228 k-points): 26 s on 16 vCPUs (Intel Xeon).", "Together these used 28 vCPU-minutes."]}}